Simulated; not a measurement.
{"fragment": "H", "formula": "H", "covered_by": "Ni(Cp)*, 1 in the cell, or 0.6 a nm²", "abbreviations": {"Cp": "cyclopentadienyl, C5H5"}, "face": "NiAl(110)", "about": "Part of a network of reactions for the thermal atomic layer deposition of NiAl on itself. The slab was cut from the crystal at rev-vdW-DF2's lattice (a = 2.881 Å), and is 6.2 Å thick, with its lowest 50% of atoms held and Al and Ni outermost. In rev-vdW-DF2 it had the lowest surface energy of 8 endings of 5 low-index faces that aren't polar, each in its smallest cell, at chemical potentials midway between those of the film's equilibria with its two neighbouring solids. In rev-vdW-DF2's tests of this slab with Cl, CO and an adatom, a finer k-mesh than the energies' moved an energy of adsorption by up to 0.02 eV (1.2%), a wider cell (where the site was the same) by 0.01 eV (1.1%), and more held layers by 0.04 eV (2.9%), where the percentages are of those energies' mean size.", "method": "Plane-wave PAW DFT in our DFT code. rev-vdW-DF2 made the structures and vibrations, from starts that learned potentials proposed, and r²SCAN+rVV10, optB88-vdW and RPBE are single points on those structures. optB88-vdW is close kin to rev-vdW-DF2, so their agreement shows little. RPBE has no dispersion, so it binds large fragments too weakly, to the slab and to each other. A star marks what is adsorbed. Energies are electronic, with no zero-point energy unless they say so. PET-MAD ran with D3 dispersion. The slab is Al56Ni56, with its lowest 56 atoms held, in a cell of 1.64 nm² by 22.5 Å, with a dipole correction. Its k-mesh is 2×2 shifted for structures and 3×3 for energies, which are extrapolated from a Gaussian smearing of 0.2 eV. Each energy had a search for lower electronic states. rev-vdW-DF2's also tested for a magnet, and the other methods have spin only where it found one. In a bond or a structure the slab's atoms are marked (s) and the layer's (l), and z is from the slab's highest atom under the layer alone. Atoms count as bonded within 1.22 times the sum of their covalent radii plus 0.1 Å, and hollows of different stacking aren't told apart. Wavenumbers are with the slab held still, so by the reduced mass the stretch of a bond to one of its atoms is too low, by up to about half where that atom is much the lighter. The layer is held still too, so the stretch of a heavy atom's bond to one of its light atoms can be several times too low. The layer's copies are spectators, and whatever the equation names is added to them. Every structure has that same count, which stay whole on the slab but are arranged anew, and its energy is taken against the layer alone, as its own search arranged it, which needn't be the lowest way. What is added can squeeze the spectators into the rest of a small cell, which can cost more than on a wide face at this coverage. Only a metal atom that is added, bare or in a complex, may bond to spectators, and not if one of its ligands is their like. Any other bond to one counts as another species, and so as another step. Whether such a layer would form, or last at a process's temperature, isn't tested here.", "the_layer_alone_in_rev-vdW-DF2": {"copies_by_their_bonds": {"Ni to 2 Al and 2 Ni": 1}}, "known_errors": ["Against 9 binding energies of H, O and small molecules on Ru, Rh and Ir, derived from measurements, the mean absolute error was 0.33 eV (29% of the mean size) in rev-vdW-DF2, 0.49 (43%) in r²SCAN+rVV10, 0.33 (29%) in optB88-vdW and 0.29 (25%) in RPBE. In rev-vdW-DF2, all of them were too strong. RPBE's error is mostly that of NH₃ and two alkanes, which it binds too weakly or not at all. In rev-vdW-DF2, 7 differences between them of over 0.2 eV (0.61 on average) were 25% off, and 100% had the right sign. So rev-vdW-DF2 missed our pass mark (0.2 eV and 25%, with differences under 50% off and 85% right in sign). Trends between faces are barely tested. No measured case had a halogen, a precursor or a large ligand, or was on Mo or a compound.", "That check is of clean faces. Among spectators only two values were checked, water's binding among O on Ru and CO's barrier to burning among O on Rh (with 0.44 of a layer, against the measured 0.5), and the mean absolute error was 0.18 eV (20% of the mean size) in rev-vdW-DF2, 0.33 (37%) in r²SCAN+rVV10, 0.18 (21%) in optB88-vdW and 0.27 (30%) in RPBE. These are too few for a pass.", "A lower arrangement may exist. A fragment that is no step's reactant has seldom had such a start.", "Of 161 random states and tops on covered faces, a search twice as long from another seed found one lower by over 0.1 eV for 29 (18%), by 1.12 eV at most, and only a higher one for 25. It found one for 1 of the 2 that had none.", "In 14 random cases with no spin in the narrower cells, VASP's r²SCAN+rVV10 gave the saddles' heights over their two ends within 0.008 eV of this program's on average (1.0% of their mean size), and 0.04 eV at worst."], "search": "The learned potential PET-MAD relaxed 56 starts, and then 32 changes to the lowest. Another learned potential relaxed the lowest again. DFT relaxed 4 of the proposed structures.", "reaction": "0.5 H2(g) → H*", "its_energy_eV": {"covered": {"rev-vdW-DF2": -0.35, "r²SCAN+rVV10": -0.49, "optB88-vdW": -0.3, "RPBE": -0.21, "range": "0.28 eV, 83% of their mean size (0.19 eV without RPBE)", "signs": "agree"}, "clean": {"rev-vdW-DF2": -0.31, "r²SCAN+rVV10": -0.45, "optB88-vdW": -0.25, "RPBE": -0.18}}, "rise_from_the_clean_face_eV": {"rev-vdW-DF2": -0.05, "r²SCAN+rVV10": -0.04, "optB88-vdW": -0.05, "RPBE": -0.04, "range": "0.01 eV, of values near zero (0.01 eV without RPBE)", "signs": "agree"}, "in_rev-vdW-DF2": {"bonded": "H to 1 Al and 2 Ni", "bonded_on_the_clean_face": "H to 1 Al and 2 Ni", "bonds_to_the_slab_Å": {"H1–Ni(s)": [1.7, 1.7], "H1–Al(s)": [1.98]}, "bader_charge_e": -0.44, "work_function_eV": {"the_layer_alone": 4.55, "with_it": 4.54}, "wavenumbers_cm-1": "552 980 1060", "to_the_nearest_spectators_Å": ["H1–Ni(l) 3.81"], "structure_Å": "H1 0.00 0.00 0.72; Al(s) 1.06 -1.49 -0.04; Ni(s) 0.92 1.06 -0.24; Ni(s) -1.31 -0.51 -0.24; Ni(l) 2.15 -3.05 1.49"}, "notes": ["Some of the clean face's values are from a cell of another width."], "run_times": ["a search for a fragment's layers with the learned potential PET-MAD (200 atoms): 2,827 s on 16 vCPUs (AMD EPYC).", "anneals by molecular dynamics, and relaxations with a learned potential, and not DFT (123 atoms): 146 s on one shared H100.", "relaxations with a learned potential, and not DFT, 2 runs (123 to 124 atoms): 1 s each on one shared H100.", "rev-vdW-DF2 relaxation of a slab in our DFT code, 8 runs (123 to 124 atoms): 384 to 2,091 s each on 16 vCPUs (AMD EPYC, Intel Xeon).", "rev-vdW-DF2 single point on a slab in our DFT code, with a search for lower electronic states, 4 runs (123 to 124 atoms): 50 to 1,178 s each on 16 vCPUs (AMD EPYC, Intel Xeon).", "a search for a fragment's poses with the learned potential PET-MAD (113 atoms): 78 s on 16 vCPUs (Intel Xeon).", "a search for a fragment's poses among spectators with the learned potential PET-MAD (124 atoms): 267 s on 16 vCPUs (Intel Xeon).", "r²SCAN+rVV10 single point on a slab in our DFT code, with a search for lower electronic states, 2 runs (123 to 124 atoms): 195 to 228 s each on 16 vCPUs (AMD EPYC).", "optB88-vdW single point on a slab in our DFT code, with a search for lower electronic states, 2 runs (123 to 124 atoms): 93 to 135 s each on 16 vCPUs (AMD EPYC, Intel Xeon).", "RPBE single point on a slab in our DFT code, with a search for lower electronic states, 2 runs (123 to 124 atoms): 107 to 127 s each on 16 vCPUs (AMD EPYC, Intel Xeon).", "rev-vdW-DF2 force constants of an adsorbate by finite differences in our DFT code (124 atoms): 121 s on 16 vCPUs (AMD EPYC)."]}